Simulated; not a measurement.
{"formula": "Mg8RuIn2", "space_group": "Immm", "property": "Mössbauer parameters", "of": {"nucleus": "99Ru"}, "method": {"name": "r²SCAN", "program": "dft", "known_error": "In our tests its isomer shifts missed 11 measured ones by 0.06 mm/s on average, of a range of 1.9."}, "notes": ["The parameters are for atoms at rest. Velocities are for the γ ray of 89.4 keV. The coupling is eQVzz, for the excited level's tabulated quadrupole moment Q of +231 mb (Stone, IAEA, INDC(NDS)-0833, 2021).", "The isomer shift is against Ru metal, from the density at the nucleus by a straight line that is fitted to the measured shifts of 11 sites. Four of those are complex ions, which we calculated in salts of our own choice. We haven't compared this nucleus's calculated couplings with measured ones.", "Spin–orbit coupling is left out, which can move the gradients at and beside In. In our tests it moved some heavy elements' by next to nothing, and Bi's in Bi₂Se₃ by over half."], "values": {"sites": {"Ru": {"isomer_shift_mm_per_s": -0.43, "quadrupole_coupling_mm_per_s": -0.37, "Vzz_1e21_V_per_m2": -4.71, "asymmetry": 0.26, "Vzz_axis": "along b"}}}, "structure": {"cell": {"a": 4.709, "b": 7.021, "c": 14.079}, "sites": [["Mg", "4g", 0, 0.2302, 0], ["Mg", "4i", 0, 0, 0.1722], ["Mg", "8l", 0, 0.2373, 0.3655], ["Ru", "2b", 0, 0.5, 0.5], ["In", "4j", 0.5, 0, 0.3167]], "relaxed_in": "r²SCAN", "starting_structure": "a calculated one from the Alexandria database"}, "ground_state": {"method": "r²SCAN", "program": "dft", "energy_above_hull_meV_per_atom": 38, "magnetic_order": "none"}, "notes_on_the_results": {"notes": ["By Löwdin's projections, Ru's d orbitals hold 8.33 electrons, and dxy + dx²−y² − (dxz + dyz)/2 − dz² is −0.05, with z along the axis of Vzz. These counts move charge from anions to cations, so they compare only between sites with like neighbours, and to about 0.03 electron. A positive imbalance makes Vzz more positive, but uneven p orbitals, which aren't counted, often outweigh it.", "The remaining notes are on the crystal's structure and ground state.", "The crystal's relaxation began in space group C2/m with 11 atoms in the primitive cell, and ended within 0.03 Å of the higher symmetry of space group Immm."]}, "run_times": {"this_property": ["r²SCAN single point with electric field gradients, 2 runs (11 atoms): 10 s (384 k-points) and 22 s (800 k-points) on 16 vCPUs (AMD EPYC).", "r²SCAN single point (11 atoms, 384 k-points): 13 s on 16 vCPUs (AMD EPYC).", "Together these used 12 vCPU-minutes."]}}